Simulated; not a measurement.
{"formula": "LaPd2Ge", "space_group": "Pnma", "property": "relaxed structure and formation energy", "method": {"name": "r²SCAN", "program": "dft", "known_error": "On alloys and other crystals with few anions or none in our tests, it missed measured formation enthalpies by 0.05 eV per atom and volumes by 1.5% on average. Its competing phases and elements may have used one too. Put on one zero, their energies agreed within 0.13 meV per atom in nine of ten, but about one magnetic run in fifty ended in another state."}, "notes": ["A learned potential took the relaxation's first steps, and DFT finished it. No distortion of lower symmetry was looked for, except any that an order of spins or orbitals brings, so the crystal may be unstable against one.", "The hull is built from a list of measured and predicted phases of these elements, in the same method. Most of those were relaxed by a learned potential and then loosely by DFT, which in a few left the potential's cell as it was.", "In our tests the cohesive energies of 22 transition metals missed by 0.4 eV per atom on average, and a compound carries its elements' errors in proportion.", "The states at the Fermi level are averaged over about 0.1 eV.", "Our list of phases has no other structure of this formula, so none was compared."], "structure": {"cell": {"a": 7.789, "b": 6.966, "c": 5.863}, "sites": [["La", "4c", 0.0345, 0.25, 0.1557], ["Pd", "8d", 0.1742, 0.0517, 0.5883], ["Ge", "4c", 0.3747, 0.25, 0.8434]], "relaxed_in": "r²SCAN", "before_relaxation": {"source": "a calculated one from the Open Quantum Materials Database", "space_group": "Pnma", "cell": {"a": 7.797, "b": 7.074, "c": 5.855}, "sites": [["La", "4c", 0.0319, 0.25, 0.1524], ["Pd", "8d", 0.1764, 0.0514, 0.5886], ["Ge", "4c", 0.3766, 0.25, 0.8473]]}}, "values": {"formation_energy_eV_per_atom": -0.913, "energy_above_hull_meV_per_atom": 3, "cohesive_energy_eV_per_atom": 4.92, "band_gap_eV": 0.0, "states_at_fermi_level_per_eV_per_atom": 0.4, "unenhanced_sommerfeld_coefficient_mJ_per_K2_per_mol_of_atoms": 0.95, "density_g_per_cm3": 8.86, "volume_Å3_per_atom": 19.88, "magnetic_order": "none", "dimensions_of_bonding": 3, "is_polar": false, "nearest_neighbours_Å": {"Pd–Ge": 2.57, "La–Pd": 3.05}, "neighbours": {"La": "10 Pd at 3.05 to 3.76 Å, 3 Ge (1 at 3.18, 1 at 3.19 and 1 at 3.22 Å) and 4 La (2 at 3.97 and 2 at 4.05 Å) [2 more Ge at 3.72 Å]", "Pd": "3 Ge (2 at 2.57 and 1 at 2.74 Å), 4 Pd (1 at 2.76, 1 at 2.99 and 2 at 3.24 Å) and 4 La at 3.05 to 3.44 Å", "Ge": "6 Pd (4 at 2.57 and 2 at 2.74 Å) and 3 La (1 at 3.18, 1 at 3.19 and 1 at 3.22 Å) [2 more La at 3.72 Å]"}, "lowest_mixture_of_other_formulas": [{"formula": "La4Pd12Ge", "space_group": "Im-3m", "share_of_atoms": 0.386, "formation_energy_eV_per_atom": -0.857, "structure_is_by_analogy": true}, {"formula": "La2Pd3Ge3", "space_group": "Pmmn", "share_of_atoms": 0.364, "formation_energy_eV_per_atom": -0.944, "structure_is_by_analogy": true}, {"formula": "La3Pd4Ge4", "space_group": "Immm", "share_of_atoms": 0.25, "formation_energy_eV_per_atom": -0.966, "structure_is_from": "the Materials Project"}], "energy_above_that_mixture_meV_per_atom": 3}, "notes_on_the_results": {"notes": ["The formation energy is relative to double hcp La, fcc Pd (ferromagnetic in r²SCAN, unlike the real metal; the moments lower it by about 10 meV per atom) and diamond Ge.", "The relaxed crystal is itself among the listed phases, one built by analogy with a form of PrPd₂Ge.", "No lower state came from starting with parallel or opposed spins."]}, "run_times": {"relaxation_and_ground_state": ["The learned potential PET-MAD, first guess at the structure, which DFT may not use (16 atoms): 14 s on 4 vCPUs (AMD EPYC).", "r²SCAN single point, 3 runs (16 atoms): from 19 s (36 k-points, spin-polarised) to 21 s (108 k-points, light settings) on 4 vCPUs, summing to 59 s.", "r²SCAN single point, 9 runs: from 9 s (16 atoms, 120 k-points, spin-polarised, light settings) to 26 s (32 atoms, 54 k-points, spin-polarised, light settings) on 16 vCPUs (AMD EPYC), summing to 2.4 min.", "r²SCAN relaxation (16 atoms, 120 k-points, 6 steps): 16 s on 16 vCPUs (AMD EPYC).", "r²SCAN single point with band energies (16 atoms, 160 k-points, bands at 148 k-points): 25 s on 16 vCPUs (AMD EPYC).", "Together these used 54 vCPU-minutes."]}}